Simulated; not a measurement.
{"subject": "Diffusion of one Ir adatom on monolayer 1T-HfS₂", "series": ["Adatoms on monolayer 1T-HfS₂, in which the adatom changes", "Ir adatoms on free-standing monolayers, in which the monolayer changes"], "substrate": "The cell has Hf₁₆S₃₂ and one adatom, in 14.53 × 14.53 Å at 60°, and is 18.4 Å high. The sheet is free-standing, with no atom held, and its unstrained r²SCAN+rVV10 lattice constant is 3.634 Å. The clean slab was relaxed in each semilocal method, also from one random shake, which found nothing lower by over 0.02 eV.", "method": {"r²SCAN+rVV10": "Plane-wave PAW in the DFT code, with a cutoff of 570 eV (the middle of a smooth one), 2 × 2 k-points centred on Γ, Gaussian smearing of 0.01 eV extrapolated to zero, and a dipole correction. Spin is collinear, with a free moment. Each site and saddle is converged to 0.03 eV/Å on DFT's own forces, and each saddle's DFT curvature along its path is negative or nearly zero, unless a doubt says otherwise. Forces had an SCF tolerance of 1e-6 eV an atom, which is looser than the default. Each energy had the default, and the program's search for lower electronic states.", "rev-vdW-DF2": "Converged in the same way at its own lattice constant (-0.1%), with a cutoff of 420 eV. Its points began at r²SCAN+rVV10's, and it had no search of its own for other sites or paths.", "PBEsol": "Converged in the same way at its own lattice constant (-1.0%), with a cutoff of 420 eV. Its points began at r²SCAN+rVV10's, and it had no search of its own for other sites or paths.", "HSE06+D3(BJ)": "Single points on r²SCAN+rVV10's structures, at 420 eV, with the search for lower electronic states. D3 has its published weights, under which its coefficients can jump along a path, so the barriers are HSE06's without it. Only each route's highest saddle was repeated.", "search": "The learned potential PET-MAD-S v1.6.0 and then PET-OMat-S v1.0.0, corrected to this case's 74 r²SCAN+rVV10 points, proposed the structures. From 8 unlike places it found 3 sites and traced 3 paths between sites. Exchange with the surface's atoms isn't covered. Every energy here is DFT's, but which sites a saddle joins, and the stability of each point in other directions, rest on that corrected potential.", "left_out": "The energies have no zero-point or thermal part, and no spin–orbit coupling. The cell is neutral, and the surface has no defects but those named."}, "known_errors": ["Against 87 measured barriers on flat faces, mostly of metals, r²SCAN+rVV10's median error is 26% (0.08 eV), more often too high than too low, which misses our mark of 20%. Between cases that share an adatom or a substrate and differ by over 0.1 eV, it has the right order in 169 of 186 pairs, with a mean error of 47% of the mean difference. The measurements have errors too, and those of different laboratories sometimes differ severalfold. Only 9 of them aren't on metals (Ge(001), Si(001), TiO2(110), graphene), and there the median error is 31% (0.09 eV), or 26% in PBEsol.", "Against 26 measured adsorption energies of metal atoms, nearly all on metals, r²SCAN+rVV10's median error is 26% (0.53 eV; always guessing the measured median gives 15%), and it binds too strongly in 21. That misses our mark of 10%.", "A harder search from other starts, begun on another potential, was made for 10 random cases of this sort. It changed 1 of 8 barriers by over 0.03 eV (+0.03 eV), and 1 more had a value in only one of the searches. Rearranged structures are only met by chance, and it met one over 0.1 eV below the usual search's lowest in none of those cases. In one its lowest site was 0.4 eV (15%) higher.", "In 5 random cases on sheets, a wider cell changed barriers by a mean of 0.01 eV (2% of their mean size) and at most 0.02 eV, and adsorption energies by a mean of 0.03 eV (1% of their mean size) and at most 0.08 eV. In 1 case the larger cell gave no barrier."], "meanings": "An adsorption energy is from the clean slab and the free atom, and is negative where the atom binds. A barrier for hopping is the highest saddle on the lowest route that was found from the adatom's lowest site to a copy of it, less that site's energy. A structure counts as rearranged, and not as a site, if an atom of the slab has left its place, or if the adatom lies over 2 Å below where it would touch the slab from above (by covalent radii).", "doubts": ["Some of these results are doubtful; see the notes after them."], "energies_eV": {"adsorption energy": {"r²SCAN+rVV10": -4.86, "rev-vdW-DF2": -5.252}}, "agreement_between_methods": ["The barrier for hopping spans 0.163 eV among these 4 methods, or 33% of their mean size.", "The adsorption energy spans 1.410 eV among these 4 methods, or 27% of their mean size.", "They agree on the sign of each energy that more than one of them gives."], "rates_per_second": {"about": "At 25, 100, 250 and 400 °C, for crossing one copy of that saddle from the site that its barrier counts from, by transition-state theory with no tunnelling or recrossing. The prefactors haven't been checked against measurements, and an error of 0.1 eV in a barrier changes a rate 49-fold at 25 °C and 5.6-fold at 400 °C."}, "sites_and_saddles_in_r²SCAN+rVV10": {"lowest site": {"place": "the site above a chalcogen of the lower plane", "nearest_neighbours_A": "2 S at 2.28, 1 S at 2.30, 1 Hf at 2.79, 2 Hf at 2.83", "height_over_the_clean_slab's_outermost_atom_A": 0.51, "most_displaced_atom_of_the_slab": "S, by 0.21 Å", "adatom's_Bader_charge_e": -0.11, "adatom's_Hirshfeld_moment_muB": 0.6, "cell's_moment_muB": 1.0, "highest_filled_and_lowest_empty_level_at_the_sampled_k_points_from_the_vacuum_eV": {"r²SCAN+rVV10": [-5.77, -5.62]}, "atoms_around_the_adatom_A": "Ir 0.00 0.00 0.00; S 1.98 -1.07 -0.39; S -1.98 -1.07 -0.39; S 0.00 2.26 -0.43; Hf 0.00 -2.01 -1.94; Hf 1.80 1.08 -1.90; Hf -1.80 1.08 -1.90; S 0.00 0.05 -3.43; S 0.00 -4.13 -0.50"}, "saddle of the hop": {"nearest_neighbours_A": "1 S at 2.25, 1 S at 2.34, 1 Hf at 2.44", "height_over_the_clean_slab's_outermost_atom_A": 0.04, "most_displaced_atom_of_the_slab": "Hf, by 0.87 Å", "adatom's_Bader_charge_e": -0.2, "adatom's_Hirshfeld_moment_muB": 0.5, "cell's_moment_muB": 1.0, "highest_filled_and_lowest_empty_level_at_the_sampled_k_points_from_the_vacuum_eV": {"r²SCAN+rVV10": [-6.01, -5.38]}, "adatom's_rough_share_of_the_motion_along_the_path": 0.39, "atoms_around_the_adatom_A": "Ir 0.00 0.00 0.00; S 2.06 0.71 0.55; S -2.30 0.47 -0.03; Hf -0.32 -0.59 -2.34; S -0.35 -2.41 -0.30; Hf 1.42 2.46 -1.21; Hf 3.25 -0.55 -1.27; S -0.33 1.75 -3.10; Hf -2.15 2.54 -1.46; S -0.43 3.62 0.06; S 1.73 -1.65 -3.10; S 3.21 -2.70 0.02"}}, "clean_surface": {"band_edges_on_a_Γ_centred_3x3_mesh_from_the_vacuum_eV": {"r²SCAN+rVV10": [-6.71, -5.08]}, "the_same_at_the_k_points_of_the_adatom's_runs,_which_can_miss_the_edges": {"r²SCAN+rVV10": [-6.71, -5.08]}}, "free_atom": {"moment_muB": {"r²SCAN+rVV10": 3.0, "rev-vdW-DF2": 3.0}}, "notes_on_the_results": {"doubts": ["r²SCAN+rVV10 converged on a lower saddle than the one given, which the search's last paths don't include, so it may have missed a lower route."]}, "run_times": ["r²SCAN+rVV10 scan of a sheet's lattice constant in the DFT code (3 atoms): 15 s on 8 vCPUs (AMD EPYC).", "r²SCAN+rVV10 relaxation of a clean slab (48 atoms): 100 s on 16 vCPUs (AMD EPYC).", "search for sites and paths on the learned potential PET-MAD-S v1.6.0 (49 atoms): 161 s on 8 vCPUs (AMD EPYC).", "r²SCAN+rVV10 single points that steer the search in the DFT code, 4 runs (49 atoms): 87 to 281 s each on 16 vCPUs (AMD EPYC).", "search for sites and paths on the learned potential PET-OMat-S v1.0.0, corrected to the DFT points so far, 7 runs (49 atoms): 137 to 775 s each on 8 vCPUs (AMD EPYC, Intel Xeon).", "r²SCAN+rVV10 points that settle a minimum, and its search for lower states, in the DFT code (49 atoms): 632 s on 16 vCPUs (AMD EPYC).", "r²SCAN+rVV10 points that settle a saddle, and its search for lower states, in the DFT code, 9 runs (49 atoms): 447 to 6,351 s each on 16 vCPUs (AMD EPYC, Intel Xeon).", "r²SCAN+rVV10 single point of a clean slab, with the search for lower states, in the DFT code (48 atoms): 295 s on 16 vCPUs (Intel Xeon).", "r²SCAN+rVV10 states of a free atom in the DFT code (1 atoms): 242 s on 8 vCPUs (AMD EPYC).", "r²SCAN+rVV10 single point of a clean slab, for its band edges, in the DFT code (48 atoms): 9 s on one H200.", "rev-vdW-DF2 scan of a sheet's lattice constant in the DFT code (3 atoms): 22 s on 8 vCPUs (AMD EPYC).", "rev-vdW-DF2 relaxation of a clean slab, 2 runs (48 atoms): 21 to 74 s each on 16 vCPUs (AMD EPYC).", "rev-vdW-DF2 single point of a clean slab, with the search for lower states, in the DFT code (48 atoms): 48 s on 16 vCPUs (AMD EPYC).", "rev-vdW-DF2 states of a free atom in the DFT code (1 atoms): 164 s on 8 vCPUs (AMD EPYC).", "rev-vdW-DF2 points that settle a minimum, and its search for lower states, in the DFT code (49 atoms): 274 s on 16 vCPUs (Intel Xeon).", "rev-vdW-DF2 points that settle a saddle, and its search for lower states, in the DFT code (49 atoms): 300 s on 16 vCPUs (Intel Xeon).", "PBEsol scan of a sheet's lattice constant in the DFT code (3 atoms): 12 s on 8 vCPUs (AMD EPYC).", "PBEsol relaxation of a clean slab, 2 runs (48 atoms): 11 to 49 s each on 16 vCPUs (AMD EPYC).", "PBEsol single point of a clean slab, with the search for lower states, in the DFT code (48 atoms): 43 s on 16 vCPUs (AMD EPYC).", "PBEsol states of a free atom in the DFT code (1 atoms): 30 s on 8 vCPUs (AMD EPYC).", "PBEsol points that settle a minimum, and its search for lower states, in the DFT code (49 atoms): 174 s on 16 vCPUs (Intel Xeon).", "PBEsol points that settle a saddle, and its search for lower states, in the DFT code (49 atoms): 326 s on 16 vCPUs (Intel Xeon).", "HSE06+D3(BJ) single point of a clean slab, with the search for lower states, in the DFT code (48 atoms): 32 s on one H200.", "HSE06+D3(BJ) states of a free atom in the DFT code (1 atoms): 198 s on 8 vCPUs (AMD EPYC).", "HSE06+D3(BJ) single point of a clean slab, for its band edges, in the DFT code (48 atoms): 13 s on one H200.", "HSE06+D3(BJ) single points, with the search for lower states, in the DFT code (49 atoms): 1,898 s on 32 vCPUs (AMD EPYC 9755)."]}